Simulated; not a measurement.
{"formula": "InGaAs2", "space_group": "I-42d", "property": "Pockels effect", "method": {"name": "r²SCAN perturbation theory for χ⁽²⁾, the Raman tensors and the Born charges, and r²SCAN+rVV10 finite displacements for the vibrations at Γ, in a clamped cell at 0 K and at low optical frequency", "program": "The DFT code, with our own scripts for combining those by Veithen, Gonze and Ghosez's formula", "known_error": "The error of these figures isn't known, since our tests against measurement counted no such run."}, "caution": "Some of these results are doubtful; see the notes after them.", "structure": {"cell": {"a": 5.875, "c": 11.656}, "sites": [["In", "4a", 0, 0, 0], ["Ga", "4b", 0, 0, 0.5], ["As", "8d", 0.2757, 0.25, 0.125]], "relaxed_in": "r²SCAN+rVV10", "starting_structure": "a calculated one from the Alexandria database"}, "values": {"largest_r_pm_per_V": null, "largest_n3r_pm_per_V": null, "largest_n3r_over_the_permittivity_along_the_field_pm_per_V": null}, "ground_state": {"method": "r²SCAN+rVV10", "program": "dft", "energy_above_hull_meV_per_atom": 8, "magnetic_order": "none"}, "notes_on_the_results": {"notes": ["This run failed a check, so its figures are only in these notes, as calculated, and aren't given as values. In r²SCAN+rVV10 the least direct gap is only 0.51 eV, which is too small for us to rely on a response of third order.", "The electrons' response keeps r²SCAN's own gap, which is about 0.5 eV on its k-mesh, though a mesh can miss the band edges. The cell is clamped, as above its acoustic resonances, so the part that a piezoelectric strain adds is left out.", "r in pm/V, with its electrons' and its ions' parts in brackets, and x, y and z along a, b and c: r₆₃ = −3.00 (−4.41, +1.40), r₄₁ = −2.90 (−4.46, +1.57), and symmetry gives the rest.", "The largest coefficient for any polarisation of the light and direction of the field is 3.39 pm/V, for light polarised at θ = 56° from z and φ = 45° from x, and a field at θ = 53° from z and φ = 45° from x. The clamped permittivity along that field is 14.8.", "Of that coefficient, taken as positive, the electrons give +5.13 pm/V and the ions −1.74. The ions' largest parts come from the vibrations at 251 cm⁻¹ (−0.60 pm/V, with its kinetic energy 53% on As and 46% on Ga), 223 cm⁻¹ (−0.45 pm/V, with 69% on As and 29% on In) and 239 cm⁻¹ (−0.37 pm/V, with 56% on As and 36% on Ga).", "The electrons' refractive index n at low frequency is 3.515 for light polarised across c and 3.492 along it. A field E changes the refractive index n by −n³rE/2.", "The product n³r reaches 146 pm/V, for about the same light and field as r.", "The ratio of n³r to the clamped permittivity along the field reaches 9.90 pm/V, for about the same light and field as r.", "The k-points, the basis and the real-space grids leave an error of up to about 14% of the largest entry of χ⁽²⁾ or of the Raman tensors. That is the program's own bound, whose part from the k-points was 2 to 25 times the true error in our tests.", "The remaining notes are on the crystal's structure and ground state.", "Only estimates put some other structures of this formula higher, so one may still be lower. They rest partly on a stored DFT result in the DFT code's r²SCAN, shifted by a fit to the scale of the DFT code's r²SCAN+rVV10, and partly on a structure that a learned potential relaxed, and DFT didn't.", "At its size, the gap in r²SCAN+rVV10 is typically 20 to 40% too narrow, by our tests, and can be under half the real one."]}, "run_times": {"this_property": ["r²SCAN DFPT Raman tensors and χ⁽²⁾ with their ground state (8 atoms, 4×4×4 k-mesh, 1,200-point k-mesh for the field's response in a reduced basis): 51 min on 16 vCPUs (AMD EPYC).", "r²SCAN+rVV10 finite-difference Γ-point phonons with their ground state (8 atoms, 200 k-points): 3.7 min on 16 vCPUs (Intel Xeon).", "r²SCAN DFPT permittivity and Born charges with their ground state, 2 runs (8 atoms): 42 min (200 k-points, 6,240-point k-mesh for the field's response in a reduced basis) and 1.7 h (800 k-points, 10,800-point k-mesh for the field's response in a reduced basis) on 32 vCPUs.", "Together these used 93 vCPU-hours."]}}